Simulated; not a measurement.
{"title": "ZnCl₂ leaving (*Cl)₂(*O)₂(*OH)Zn, on bare wurtzite ZnO(10-10) (after 2 HCl)", "sort": "desorption of a product", "process": "chemical etching, by neutral molecules or atoms in a vacuum, with no ions, light or solvent", "equation": "(*Cl)₂(*O)₂(*OH)Zn → the surface without it + ZnCl₂(g)", "notation": "A star marks an atom that is bound to the rest of the solid, a dot a dangling bond, and (g) one molecule or atom in the gas.", "surface": "bare wurtzite ZnO(10-10). The surface had already been through *Zn + *O + HCl(g) → *Zn–Cl + *O–H. Then came *ZnCl + *O + HCl(g) → *ZnCl–Cl + *O–H. Each earlier step gave the lowest such product that a search found, whatever its barrier. A freer search of one of those steps ended with another bond broken, and the search for this step didn't start from that form, whatever its energy.", "series": [{"series": "A surface atom desorbs with its end groups (the earlier steps: 2 × HCl on one cation; what leaves with it: Cl₂)", "what_changes": "the surface and its site", "here": "bare wurtzite ZnO(10-10); Zn"}, {"series": "A surface atom desorbs with its end groups (the surface: bare wurtzite ZnO(10-10); the earlier steps: 2 × HX on one Zn; what leaves with it: X₂; the atom: Zn)", "what_changes": "the halogen X", "here": "Cl"}], "method": {"slab": "The slab was cut from the bulk crystal, with 4 bilayers, of which the lowest 2 are held. Its back is bare and relaxed. For this record DFT relaxed all but the 64 held atoms of the slab's 132 (Zn₆₄H₂O₆₄Cl₂), in a periodic cell of 12.90 by 10.39 Å at 90° (1.34 nm²) that is 25 Å high. The cell's sides and the held atoms' places were set beforehand, with our DFT code, another plane-wave PAW code.", "dft": "Plane-wave PAW DFT in VASP 6.6.1, with a cutoff of 500 eV, the Γ point alone, Gaussian smearing of 0.01 eV and a dipole correction. Each gas is one molecule in a box, at the same cutoff. The PAW datasets are VASP's Cl_h, H_GW, O_GW_new and Zn_GW, whose projectors are applied in real space on slabs. Structures were converged on r²SCAN+rVV10's own forces, to 0.03 eV/Å unless a doubt says otherwise, by our optimiser, in which a learned potential only chooses the next point. Each energy is then a single point from a fresh start, with its total moment held at a whole number. Where a closed shell on a slab had orbitals that polarise easily, or a narrow gap, a start with opposed moments was tried too, and a triplet if that won, if the gap was narrow or, in r²SCAN+rVV10, if one atom had filled and empty levels close together. A molecule with a small gap was tried at other total moments. Other methods began from r²SCAN+rVV10's moments, and on a slab kept an open shell's total. The lowest state is given, and that search can miss a lower one. The values in HSE06-D3(BJ), rev-vdW-DF2 and RPBE are such single points on r²SCAN+rVV10's structures, and not those methods' own minima or saddles. RPBE has no dispersion term, so can put a state that dispersion binds, as it does a large adsorbed molecule, far too high. Short launches in RPBE start each run, seed its spins, and print the charges of r²SCAN+rVV10's orbitals, which they then hold still. Their energies and forces, of which VASP can warn, aren't used. HSE06's exact exchange is on VASP's coarser grid (PRECFOCK = Fast), which by an estimate puts about 1% of such cases off by 0.02 to 0.05 eV, or over 10% of a small value.", "search": "Paths were searched with the potential PET-MAD (PET-MAD-S 1.6, learned from r²SCAN without spin), with D3(BJ) added. From 1 choice of reacting atoms it relaxed 96 poses with the bonds half made, tried to climb from 3 of them to saddles, and drove the bonds from 10 other starts, and found 10 paths, repeats included. 4 of the lowest paths were then tried in DFT. The record gives the lowest, preferring those without side reactions. Each saddle has a negative curvature in DFT, and was followed down on both sides. A lower path, or another reaction altogether, may exist. Beside those counts, a second search from 21 new starts, with another learned potential, offered DFT two further paths. The lowest product was also sought by a second search, from new starts.", "zero_point_terms": "They are harmonic, from the vibrations of 20 atoms at and around the reacting bonds, with all the others held. DFT's are from central differences of 0.03 Å, which soften the turning of an X–H, so that a free H₂'s or HF's reads up to about 200i cm⁻¹. "}, "known_errors": ["This sort of step hasn't been checked against measurements. Where 17 saddles from the same search were set against experiments, mostly for small molecules on silicon and metals, r²SCAN+rVV10's energy from the gas was off by 0.38 eV on average (70% of their mean size), and too low in 16. These checks, and any counts of repeated searches, are from calculations in our DFT code, another code. The quickest 26 of 28 steps that were searched afresh in both codes had the same sort of outcome, though in one a search found only a part of the path. Their r²SCAN+rVV10 barriers and other energies differed by a mean 0.018 eV (under 2%), and by at most 0.05 eV but for two reaction energies (0.13 and 0.28 eV), whose searches probably found different products. The other 2 weren't compared.", "In a random 44 steps with a whole barrier, a harder search from another seed moved that by a mean 0.04 eV (3%), and lowered no highest saddle by over 0.05 eV, but in two it found only a barrier 0.3 or 0.5 eV (5 or 48%) higher. Of eight with a partial or stray path, it lowered one by 1.05 eV (75% of those barriers' mean). Of 11 with no barrier, it gave a saddle in one. ", "Energies are electronic ones, extrapolated to no smearing, with no zero-point, thermal or entropy terms and no spin–orbit coupling. They hold for this slab and coverage, and the slab's size wasn't varied for this case.", "A surface that earlier steps prepared may not be in its lowest form. "], "doubts": ["Some of these results are doubtful; see the notes after them."], "reacting_bonds": {"mechanism_searched": "The reacting Zn atom and its Cl₂ are drawn away from every atom that holds them. They may rest on others before they desorb.", "site_and_mechanism": "directly", "bonds_to_break": ["Zn113–O105", "Zn113–O107", "Zn113–O121", "Cl129–Zn119", "Cl131–Zn115"]}, "outcome": "One saddle was found on the path. After that the atoms had to be dragged into the product's bonding, and fell out of it when they were let go, so the path's end is no minimum. The path's end lies 1.71 eV above the saddle, so the whole step needs more than its barrier. The step's largest rise is from the surface before the step to the products apart.", "values": [{"quantity": "barrier, for a part of the step", "definition": "The energy of the saddle less that of the surface before the step.", "eV": {"r²SCAN+rVV10": 1.3, "HSE06-D3(BJ)": 1.22, "rev-vdW-DF2": 1.05, "RPBE": 0.6}, "agreement": "The slab's 3 methods with dispersion span 0.25 eV, or 19% of r²SCAN+rVV10's value.", "zero_point_term_to_add_eV": {"r²SCAN+rVV10": -0.01}}, {"quantity": "largest rise", "definition": "Each method's own largest rise from one state to a later one, between the reactants and the products, among the states that it calculated. In r²SCAN+rVV10 it's from the surface before the step to the products apart.", "eV": {"r²SCAN+rVV10": 3.37, "HSE06-D3(BJ)": 3.37, "rev-vdW-DF2": 2.77, "RPBE": 1.65}, "agreement": "The slab's 3 methods with dispersion span 0.60 eV, or 18% of r²SCAN+rVV10's value.", "zero_point_term_to_add_eV": {"r²SCAN+rVV10": -0.02}}, {"quantity": "reaction energy", "definition": "The energy of the products apart less that of the surface before the step. It's negative where the step releases energy. The surface after is the lowest of 2 relaxed forms.", "eV": {"r²SCAN+rVV10": 3.37, "HSE06-D3(BJ)": 3.37, "rev-vdW-DF2": 2.77, "RPBE": 1.65}, "agreement": "The slab's 3 methods with dispersion agree on the sign, and span 0.60 eV, or 18% of r²SCAN+rVV10's value. RPBE, without dispersion, has the same sign as r²SCAN+rVV10.", "zero_point_term_to_add_eV": {"r²SCAN+rVV10": -0.02}}], "notes": ["Where two minima follow each other on the path, the saddle between them wasn't located. They can differ in conformation or in bonding.", "A separate search over sites and conformers found no product of this equation alone that lies more than 0.05 eV below this path's.", "No rate is given, since the barrier or the vibrations that were calculated don't support one."], "states": {"about": "All of these are r²SCAN+rVV10's, unless a key names another method. An atom's number is its place in the cell, and a bonded neighbour is any atom within about 1.3 times the sum of the covalent radii, which at a saddle can be a mere contact. Energies count from the surface before the step, with any arriving gas far away. An imaginary wavenumber is from DFT's curvature along a direction that the optimiser's model gave, so its size is roughly a lower limit. Stiff vibrations are the harmonic ones above 1300 cm⁻¹, of the atoms around the reacting bonds alone. A slab's gap and edges are those of the whole thin slab at its k-points, surface states and underside included, so they aren't the material's own. Where a molecule has no bound empty level, its LUMO is a state of its box. The dipole is the whole cell's, and is positive where its positive end is on top. Bader's charges are from VASP's smooth valence density, in basins that critic2 found, and in tests lay up to 0.23 e from those of our DFT code (about 6% of Si's, and 10% of H's). ", "in_order": [{"state": "the surface before the step", "is": "a minimum", "energy_eV": 0.0, "lengths_Å": {"Zn113–O105": 1.99, "Zn113–O107": 2.02, "Zn113–O121": 2.13, "Cl129–Zn119": 2.24, "Cl131–Zn115": 2.36}, "stiff_vibrations_per_cm": [3733, 3746], "bonded_neighbours_Å": {"O105": "Zn81 1.94, Zn119 1.96, Zn98 1.97, Zn113 1.99", "O107": "Zn83 1.92, Zn100 1.95, Zn115 1.99, Zn113 2.02", "Zn113": "O105 1.99, O107 2.02, O121 2.13, Cl131 2.35, Cl129 2.70", "Zn115": "O123 1.91, O107 1.99, O109 2.02, Cl131 2.36", "Zn119": "O111 1.93, O105 1.96, O127 2.11, Cl129 2.24", "O121": "H130 0.97, Zn97 1.98, Zn99 2.04, Zn113 2.13", "Cl129": "Zn119 2.24, Zn113 2.70", "Cl131": "Zn113 2.35, Zn115 2.36"}, "bader_charges_e": {"O105": -1.26, "O107": -1.27, "Zn113": 1.28, "Zn115": 1.25, "Zn119": 1.25, "O121": -1.31, "Cl129": -0.64, "Cl131": -0.61}, "gap_eV": {"r²SCAN+rVV10": 1.27, "HSE06-D3(BJ)": 2.55}, "band_edges_from_the_vacuum_eV": {"r²SCAN+rVV10": {"highest_filled": -6.29, "lowest_empty": -5.02}, "HSE06-D3(BJ)": {"highest_filled": -7.15, "lowest_empty": -4.6}}, "dipole_e_Å": -0.29}, {"state": "the path's start", "is": "a minimum", "energy_eV": 0.0, "lengths_Å": {"Zn113–O105": 1.99, "Zn113–O107": 2.02, "Zn113–O121": 2.13, "Cl129–Zn119": 2.24, "Cl131–Zn115": 2.36}}, {"state": "intermediate 1", "is": "a minimum", "energy_eV": 0.51, "lengths_Å": {"Zn113–O105": 2.17, "Zn113–O107": 2.13, "Zn113–O121": 2.93, "Cl129–Zn119": 2.28, "Cl131–Zn115": 2.34}, "other_bonds_since_the_reactants": "Zn113–O122 formed"}, {"state": "the saddle", "is": "a saddle", "energy_eV": 1.3, "lengths_Å": {"Zn113–O105": 3.34, "Zn113–O107": 3.7, "Zn113–O121": 4.39, "Cl129–Zn119": 2.31, "Cl131–Zn115": 5.03}, "stiff_vibrations_per_cm": [3593, 3758], "bonded_neighbours_Å": {"O105": "Zn119 1.88, Zn81 1.90, Zn98 1.90", "O107": "Zn115 1.86, Zn100 1.90, Zn83 1.93", "Zn113": "O122 1.93, Cl131 2.13, Cl129 2.27", "Zn115": "O123 1.86, O107 1.86, O109 1.96", "Zn119": "O105 1.88, O111 1.96, O127 2.07, Cl129 2.31", "O121": "H130 0.98, Zn97 1.90, Zn99 1.94", "Cl129": "Zn113 2.27, Zn119 2.31", "Cl131": "Zn113 2.13"}, "bader_charges_e": {"O105": -1.24, "O107": -1.23, "Zn113": 1.17, "Zn115": 1.21, "Zn119": 1.25, "O121": -1.29, "Cl129": -0.58, "Cl131": -0.61}, "gap_eV": {"r²SCAN+rVV10": 1.25, "HSE06-D3(BJ)": 2.53}, "dipole_e_Å": -0.43, "other_bonds_since_the_reactants": "Zn113–O122 formed"}, {"state": "intermediate 2", "is": "a minimum", "energy_eV": 0.2, "lengths_Å": {"Zn113–O105": 3.39, "Zn113–O107": 4.69, "Zn113–O121": 5.29, "Cl129–Zn119": 2.36, "Cl131–Zn115": 7.72}, "other_bonds_since_the_reactants": "Zn113–O122, Zn113–O128 and Zn120–Cl131 formed"}, {"state": "the path's end", "is": "no minimum, but the point to which the atoms were dragged", "energy_eV": 3.01, "lengths_Å": {"Zn113–O105": 5.27, "Zn113–O107": 6.35, "Zn113–O121": 6.46, "Cl129–Zn119": 4.77, "Cl131–Zn115": 8.25}}, {"state": "the surface after the step", "is": "a minimum", "stiff_vibrations_per_cm": [3585, 3771], "bonded_neighbours_Å": {"O105": "Zn119 1.82, Zn98 1.93, Zn81 1.94", "O107": "Zn115 1.85, Zn100 1.90, Zn83 1.92", "Zn115": "O107 1.85, O123 1.86, O109 1.95", "Zn119": "O105 1.82, O111 1.86, O127 2.02", "O121": "H130 0.98, Zn97 1.90, Zn99 1.95"}, "bader_charges_e": {"O105": -1.21, "O107": -1.22, "Zn115": 1.2, "Zn119": 1.22, "O121": -1.29}, "gap_eV": {"r²SCAN+rVV10": 1.22, "HSE06-D3(BJ)": 2.47}, "band_edges_from_the_vacuum_eV": {"r²SCAN+rVV10": {"highest_filled": -5.61, "lowest_empty": -4.39}, "HSE06-D3(BJ)": {"highest_filled": -6.39, "lowest_empty": -3.92}}, "dipole_e_Å": 0.2}, {"state": "the leaving gas", "is": "a molecule of ZnCl₂", "bonded_neighbours_Å": {"Zn113": "Cl131 2.06, Cl129 2.06", "Cl129": "Zn113 2.06", "Cl131": "Zn113 2.06"}, "bader_charges_e": {"Zn113": 1.07, "Cl129": -0.53, "Cl131": -0.53}, "homo_lumo_gap_eV": {"r²SCAN+rVV10": 5.89, "HSE06-D3(BJ)": 6.78}}]}, "structures": {"about": "Positions in Å of the reacting groups and the atoms that hold them, with the vacuum along +z. The minima and saddles are r²SCAN+rVV10's. The slab is periodic in its plane, so two bonded atoms may be printed a cell apart.", "the path's start": "Zn81 0.03 2.55 12.49; Zn83 3.21 2.56 12.47; Zn97 0.04 5.14 14.37; Zn98 0.02 0.05 14.46; Zn99 3.32 5.09 14.41; Zn100 3.26 0.04 14.49; O105 0.09 2.02 14.35; O107 3.17 1.98 14.30; O109 6.36 1.97 14.50; O111 -3.17 2.01 14.46; Zn113 1.64 2.36 15.56; Zn115 4.69 2.64 15.41; Zn119 -1.52 2.45 15.39; O121 1.61 4.48 15.37; O122 1.62 -0.59 15.29; O123 4.84 4.54 15.35; O127 -1.62 4.56 15.30; Cl129 -0.40 2.46 17.32; H130 1.66 4.76 16.29; Cl131 3.27 2.19 17.24", "the saddle": "Zn81 0.03 2.60 12.46; Zn83 3.19 2.56 12.57; Zn97 0.09 5.08 14.38; Zn98 -0.03 0.14 14.28; Zn99 3.26 5.11 14.50; Zn100 3.24 0.09 14.53; O105 0.03 2.04 14.28; O107 3.23 1.99 14.41; O109 6.46 1.95 14.42; O111 -3.16 2.00 14.46; Zn113 1.11 0.41 16.99; Zn115 4.80 2.76 15.06; Zn119 -1.47 2.45 15.34; O121 1.62 4.43 15.29; O122 1.51 -0.55 15.36; O123 4.87 4.60 15.37; O127 -1.59 4.51 15.37; Cl129 -0.66 1.78 17.40; H130 1.64 3.46 15.16; Cl131 2.48 0.03 18.58", "the surface after the step": "Zn81 0.07 2.55 12.49; Zn83 3.19 2.53 12.54; Zn97 0.09 5.12 14.37; Zn98 0.12 0.13 14.54; Zn99 3.26 5.05 14.49; Zn100 3.20 0.06 14.59; O105 0.08 2.06 14.37; O107 3.23 1.95 14.36; O109 6.44 1.95 14.40; O111 -3.29 2.00 14.37; Zn115 4.76 2.75 15.03; Zn119 -1.59 2.54 14.90; O121 1.60 4.43 15.30; O122 1.62 -0.69 15.37; O123 4.87 4.57 15.39; O127 -1.63 4.51 15.32; H130 1.58 3.46 15.20"}, "notes_on_the_results": {"doubts": ["Zn113–O121 parted between the path's start and intermediate 1, where no saddle was located, so the saddles given are those of other parts of the step.", "Intermediate 1 lies 0.51 eV above the path's start. No path up to it was converged, so a higher saddle may lie there.", "At the saddle none of the step's own bonds is clearly forming or breaking: each is either well beyond a bond's length or little changed by the unstable mode, in which Cl131 moves most. So it's either a very loose saddle or that of another motion on the way, such as a group's turning. Values that rest on it are this path's, and a better path may lie lower."]}, "run_times": ["search for the lowest product with the learned potential PET-MAD and D3(BJ), 4 runs (130 to 132 atoms): 184 to 360 s each on 16 vCPUs (AMD EPYC, Intel Xeon).", "r²SCAN+rVV10 relaxation in VASP, with the learned potential PET-MAD choosing the steps, 12 runs (128 to 132 atoms): 683 to 1,460 s each on 32 vCPUs (AMD EPYC, Intel Xeon).", "r²SCAN+rVV10 single point in VASP, after a rough start in RPBE, 18 runs (128 to 132 atoms): 550 to 981 s each on 32 vCPUs (AMD EPYC, Intel Xeon).", "r²SCAN+rVV10 relaxation of a molecule in VASP, with the learned potential PET-MAD choosing the steps, 2 runs (2 to 3 atoms): 57 to 135 s each on 8 vCPUs (AMD EPYC).", "r²SCAN+rVV10 single point of a molecule in VASP, after a rough start in RPBE, 2 runs (2 to 3 atoms): 91 to 123 s each on 8 vCPUs (AMD EPYC).", "relaxations with the learned potential PET-MAD and D3(BJ) (132 atoms): 139 s on 8 vCPUs (AMD EPYC).", "search for the step's paths with the learned potential PET-MAD and D3(BJ) (132 atoms): 3,385 s on 16 vCPUs (AMD EPYC).", "starts for a second search with the learned potential PET-MAD and D3(BJ) (132 atoms): 168 s on 8 vCPUs (AMD EPYC).", "searches for saddles and their ends with a learned potential, and not DFT (132 atoms): 58 s on one shared H100.", "single points on a second search's paths with the learned potential PET-MAD and D3(BJ) (132 atoms): 61 s on 4 vCPUs (AMD EPYC).", "r²SCAN+rVV10 search for saddles and their ends in VASP, with the learned potential PET-MAD choosing the steps (132 atoms): 47,432 s on 32 vCPUs (AMD EPYC).", "first guesses at the step's saddles with the learned potential PET-MAD and D3(BJ) (132 atoms): 252 s on 16 vCPUs (AMD EPYC).", "relaxations with a learned potential, and not DFT (129 atoms): 13 s on one shared H100.", "checks of the proposed structures with the learned potential PET-MAD and D3(BJ) (132 atoms): 27 s on 8 vCPUs (AMD EPYC).", "rev-vdW-DF2 single point of a molecule in VASP, after a rough start in RPBE (3 atoms): 113 s on 8 vCPUs (Intel Xeon).", "RPBE single point of a molecule in VASP, after a rough start in RPBE (3 atoms): 47 s on 8 vCPUs (Intel Xeon).", "HSE06-D3(BJ) single point of a molecule in VASP, after a rough start in RPBE (3 atoms): 70 s on 8 vCPUs (Intel Xeon).", "rev-vdW-DF2 single point in VASP, after a rough start in RPBE, 3 runs (129 to 132 atoms): 639 to 695 s each on 16 vCPUs (AMD EPYC).", "RPBE single point in VASP, after a rough start in RPBE, 3 runs (129 to 132 atoms): 575 to 836 s each on 16 vCPUs (AMD EPYC).", "HSE06-D3(BJ) single point in VASP, after a rough start in RPBE, 3 runs (129 to 132 atoms): 1,636 to 2,298 s each on 32 vCPUs (AMD EPYC).", "r²SCAN+rVV10 force constants by finite differences in VASP, 3 runs (129 to 132 atoms): 19,545 to 28,165 s each on 32 vCPUs (Intel Xeon).", "r²SCAN+rVV10 force constants by finite differences in VASP (3 atoms): 1,060 s on 8 vCPUs (Intel Xeon)."]}